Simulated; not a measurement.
{"formula": "Li4Y3PaSe8", "space_group": "R-3m", "property": "relaxed structure and formation energy", "method": {"name": "r²SCAN", "program": "dft", "known_error": "On compounds of Pa to Cm in our tests, with or without rVV10, it missed over 50 measured formation enthalpies by 0.07 to 0.08 eV per atom and 147 volumes by 2.2% on average. Its competing phases and elements may have used any of our builds. Put on one zero, their energies agreed within 0.13 meV per atom in nine of ten, but about one magnetic run in fifty ended in another state."}, "notes": ["A learned potential took the relaxation's first steps, and DFT finished it. No distortion of lower symmetry was looked for, except any that an order of spins or orbitals brings, so the crystal may be unstable against one.", "The values with spin–orbit coupling rest on a further run, with no atom moved and the spins started along c. All the others leave it out. With Pa to Cm we haven't tested the coupling's effect on the formation energy against measurement, and it can differ much between functionals and between programs.", "The hull is built from a list of measured and predicted phases of these elements, in the same method. Most of those were relaxed by a learned potential and then loosely by DFT, which in a few left the potential's cell as it was.", "In our tests the cohesive energies of 22 transition metals missed by 0.4 eV per atom on average, and a compound carries its elements' errors in proportion.", "In our tests the cohesive energies of Th to Cm missed by up to 1 eV per atom.", "The states at the Fermi level are averaged over about 0.1 eV.", "A label such as Li1 counts that element's sites, in the structure's order.", "Our list of phases has no other structure of this formula, so none was compared.", "Few compounds of Pa have been made, so a missing competing phase is likelier than usual.", "A partly filled 5f shell has several states in r²SCAN, and a calculation can end in one that is up to 0.1 eV per atom above the lowest, with another gap and another ranking of the magnetic orders.", "The moments on protactinium are the spins alone, without the orbital moment, which opposes the spin and is usually as large or larger. The real moments on protactinium, and their order, may be quite different, or they may vanish.", "Protactinium has no stable isotope, so this crystal is radioactive.", "r²SCAN can give a metal moments that are too large, or that the real one lacks, and can choose the wrong order."], "structure": {"cell": {"a": 8.142, "c": 19.526}, "sites": [["Li", "3a", 0, 0, 0], ["Li", "9e", 0.5, 0, 0], ["Y", "9d", 0.5, 0, 0.5], ["Pa", "3b", 0, 0, 0.5], ["Se", "6c", 0, 0, 0.2508], ["Se", "18h", 0.168, 0.832, 0.5853]], "relaxed_in": "r²SCAN", "before_relaxation": {"source": "a calculated one from the Alexandria database", "space_group": "R-3m", "cell": {"a": 8.124, "c": 19.583}, "sites": [["Li", "3a", 0, 0, 0], ["Li", "9e", 0.5, 0, 0], ["Y", "9d", 0.5, 0, 0.5], ["Pa", "3b", 0, 0, 0.5], ["Se", "6c", 0, 0, 0.2517], ["Se", "18h", 0.1666, 0.8334, 0.5858]]}}, "values": {"formation_energy_eV_per_atom": -1.828, "energy_above_hull_meV_per_atom": 27, "cohesive_energy_eV_per_atom": 4.66, "band_gap_eV": 0.0, "states_at_fermi_level_per_eV_per_atom": 0.35, "unenhanced_sommerfeld_coefficient_mJ_per_K2_per_mol_of_atoms": 0.84, "density_g_per_cm3": 5.14, "volume_Å3_per_atom": 23.36, "magnetic_order": "antiferromagnetic", "kind_of_order_is_decided_in_this_method": true, "net_moment_μB_per_formula_unit": 0.0, "formation_energy_with_spin_orbit_eV_per_atom": -1.824, "band_gap_with_spin_orbit_eV": 0.0, "states_at_fermi_level_with_spin_orbit_per_eV_per_atom": 0.39, "dimensions_of_bonding": 3, "is_polar": false, "nearest_neighbours_Å": {"Li–Se": 2.82, "Y–Se": 2.87, "Pa–Se": 2.9}, "neighbours": {"Li1": "6 Se at 2.82 Å [LiSe₆ octahedron]", "Li2": "6 Se (4 at 2.84 and 2 at 2.85 Å) [LiSe₆ octahedron]", "Y": "6 Se at 2.87 Å [YSe₆ octahedron]", "Pa": "6 Se at 2.90 Å [PaSe₆ octahedron]", "Se1": "3 Li at 2.85 Å and 3 Y at 2.87 Å", "Se2": "3 Li (1 at 2.82 and 2 at 2.84 Å), 2 Y at 2.87 Å and 1 Pa at 2.90 Å"}, "lowest_mixture_of_other_formulas": [{"formula": "LiYSe2", "space_group": "R-3m", "share_of_atoms": 0.75, "formation_energy_eV_per_atom": -1.961, "structure_is_from": "the Materials Project"}, {"formula": "Pa2Se3", "space_group": "Pnma", "share_of_atoms": 0.156, "formation_energy_eV_per_atom": -1.596, "structure_is_by_analogy": true}, {"formula": "Li2Se", "space_group": "Fm-3m", "share_of_atoms": 0.094, "formation_energy_eV_per_atom": -1.429, "structure_is_from": "the Materials Project"}], "energy_above_that_mixture_meV_per_atom": 27}, "notes_on_the_results": {"notes": ["Through its 6 Se, Li1 shares edges with 6 Li and 6 Y, and corners with 6 Pa. Through its 6 Se, Li2 shares edges with 6 Li, 4 Y and 2 Pa, and corners with 6 Y. Through its 6 Se, Y shares edges with 6 Li, 4 Y and 2 Pa, and corners with 6 Li. Through its 6 Se, Pa shares edges with 6 Li and 6 Y, and corners with 6 Li.", "The formation energy is relative to bcc Li, hcp Y (ferromagnetic in r²SCAN, unlike the real metal; the moments lower that metal by about 40 meV per Y atom), tetragonal Pa and trigonal Se.", "Its Fermi level lies about 0.5 eV above a gap of about 1.9 eV, with 4 electrons between them for every 32 atoms. r²SCAN puts the filled 5f levels of protactinium too high and the empty ones too low, which can close a gap."]}, "run_times": {"relaxation_and_ground_state": ["The learned potential PET-MAD, first guess at the structure, which DFT may not use (16 atoms): 9 s on 4 vCPUs (Intel Xeon).", "r²SCAN single point, 3 runs (16 atoms, spin-polarised): from 28 s (98 k-points, light settings) to 39 s (3×3×3 k-mesh) on 4 vCPUs, summing to 1.7 min.", "r²SCAN single point, 4 runs (spin-polarised): from 24 s (16 atoms, 108 k-points, light settings) to 1.8 min (16 atoms, 676 k-points) on 16 vCPUs (Intel Xeon), summing to 3.1 min.", "r²SCAN relaxation (16 atoms, 5×5×5 k-mesh, spin-polarised, 5 steps): 86 s on 16 vCPUs (Intel Xeon).", "r²SCAN single point, 3 runs (16 atoms, light settings): from 7 s (108 k-points) to 27 s (3×3×3 k-mesh, spin-polarised) on 4 vCPUs, summing to 48 s.", "r²SCAN single point, 5 runs (32 atoms, spin-polarised): from 26 s (64 k-points, light settings) to 5.7 min (288 k-points) on 16 vCPUs (Intel Xeon), summing to 11 min.", "r²SCAN relaxation, 4 runs (spin-polarised): from 39 s (32 atoms, 64 k-points, 4 steps) to 6.9 min (32 atoms, 288 k-points, 4 steps) on 16 vCPUs, summing to 10 min.", "r²SCAN single point with band energies (32 atoms, 288 k-points, bands at 78 k-points, spin-polarised): 5.1 min on 16 vCPUs (Intel Xeon).", "r²SCAN single point with density of states (32 atoms, 30 k-points, 240-point k-mesh for the density of states, spin-polarised): 2.0 min on 16 vCPUs (Intel Xeon).", "r²SCAN+SOC single point with density of states (32 atoms, 30 k-points, 240-point k-mesh for the density of states): 4.3 min on 16 vCPUs (Intel Xeon).", "Together these used 10 vCPU-hours."]}}